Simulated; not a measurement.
{"formula": "TlMgScCl6", "space_group": "P-31c", "property": "refractive index and optical absorption", "method": {"name": "r²SCAN+rVV10 by independent particles, moved to HSE06's gap, without excitons, local fields, phonons or spin–orbit coupling", "program": "dft", "known_error": "In our tests on 54 crystals with direct gaps over 1.2 eV, it missed the refractive index measured below the gap by 3% on average, while Abbe numbers were about a quarter too high, and absorption near the edge was often only half the measured."}, "notes": ["If p, d or f levels of Tl form a band edge, spin–orbit coupling mixes them, which can brighten a weak or forbidden transition, though not one that parity forbids.", "The onsets rest on HSE06's gap, which is too narrow in such halides, and leave out excitons, which lower a real edge and so take back part of that error. In our tests on five, that gap lay from 1.5 eV under the measured edge of absorption to 0.3 above it.", "In our tests on five halides of Tl or Pb, HSE06's gap with the coupling was 0.4 to 1.0 eV narrower than the measured one.", "The remaining notes are on the crystal's structure and ground state.", "The gap of a halide in r²SCAN+rVV10 is typically 25 to 35% too narrow, by our tests."], "values": {"refractive_index_at_long_wavelengths": 1.79, "electronic_permittivity": 3.21, "refractive_index_at_589_nm": 1.83, "refractive_index_at_589_nm_by_polarisation": {"across c": 1.82, "along c": 1.84}, "birefringence_at_long_wavelengths": 0.014, "birefringence_at_589_nm": 0.016, "abbe_number": 29, "onset_of_direct_absorption_at_1_per_μm_eV": 4.79, "onset_above_band_gap_eV": 0.26, "onset_of_direct_absorption_at_10_per_μm_eV": 4.9, "direct_absorption_at_589_nm_per_μm": 0, "efficiency_of_an_ideal_solar_cell_0.5_μm_thick_by_direct_absorption_percent": 0.0}, "structure": {"cell": {"a": 6.491, "c": 13.744}, "sites": [["Tl", "2b", 0, 0, 0], ["Mg", "2c", "1/3", "2/3", 0.25], ["Sc", "2d", "2/3", "1/3", 0.25], ["Cl", "12i", 0.0008, 0.3747, 0.6459]], "relaxed_in": "r²SCAN+rVV10", "starting_structure": "a calculated one from the Alexandria database"}, "ground_state": {"method": "r²SCAN+rVV10", "program": "dft", "energy_above_hull_meV_per_atom": 16, "magnetic_order": "none"}, "notes_on_the_results": {"notes": ["Every transition is moved up by 0.94 eV, which makes the least direct gap 4.63 eV, as in HSE06. The band gap in HSE06 is 4.52 eV, and without phonons nothing is absorbed between the two.", "The transition across r²SCAN+rVV10's least direct gap, at Γ, is weak: its Kane energy 2|p|²/m is 0.01 eV, as a mean over polarisations (0.00 across c and 0.04 along c). That is summed over the 2 transitions within about 0.03 eV of the lowest. The first transition at that point whose mean Kane energy is 1 eV or more lies 1.01 eV higher.", "The polarisations' onsets lie close together: their spread, from where one reaches 1 per μm to where all do, is 0.02 eV.", "Up to 12 eV, the mean ε₂, smoothed by 0.1 eV, has peaks of 1.6 at 5.1 eV, 3.3 at 6.1 eV, 4.8 at 7.2 eV and 4.2 at 7.7 eV."]}, "run_times": {"this_property": ["HSE06 single point with band energies (18 atoms, 12 k-points, bands at 4 k-points): 55 s on 16 vCPUs (Intel Xeon).", "r²SCAN+rVV10 single point with independent-particle optics (18 atoms, 48 k-points, 176 bands, k·p interpolation between the k-points): 2.5 min on 4 vCPUs (Intel Xeon).", "r²SCAN+rVV10 single point with independent-particle optics (18 atoms, 48 k-points, 1 k-point for the optics, 54 empty bands): 84 s on 4 vCPUs (Intel Xeon).", "Together these used 30 vCPU-minutes."]}}